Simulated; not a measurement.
{"formula": "FePd6Pt", "space_group": "P4/mmm", "property": "band gap", "method": {"name": "HSE06, without phonons or spin–orbit coupling", "program": "dft", "known_error": "In our tests HSE06 closed several narrow gaps, of up to 0.3 eV, and an optical one of 0.75 eV. A zero can also be false where the real crystal has a lower symmetry."}, "notes": ["The remaining notes are on the crystal's structure and ground state.", "r²SCAN puts the magnetic metals Cr, Fe and Co too low in energy beside many of their compounds, so one that has been made can seem unstable, most of all where that element is among its competing phases.", "r²SCAN can give a metal moments that are too large, or that the real one lacks, and can choose the wrong order."], "structure": {"cell": {"a": 5.515, "c": 3.872}, "sites": [["Fe", "1a", 0, 0, 0], ["Pd", "2f", 0, 0.5, 0], ["Pd", "4k", 0.2453, 0.2453, 0.5], ["Pt", "1c", 0.5, 0.5, 0]], "relaxed_in": "r²SCAN", "starting_structure": "a calculated one from the Alexandria database"}, "values": {"band_gap_eV": 0.0}, "ground_state": {"method": "r²SCAN", "program": "dft", "energy_above_hull_meV_per_atom": 35, "band_gap_eV": 0.0, "band_gap_with_spin_orbit_eV": 0.0, "magnetic_order": "ferromagnetic"}, "notes_on_the_results": {"notes": ["Neither spin has a gap at the Fermi level in HSE06."]}, "run_times": {"this_property": ["HSE06 single point with band energies (8 atoms, 175 k-points, bands at 11 k-points, spin-polarised): 45 s on 16 vCPUs (Intel Xeon).", "HSE06 single point (8 atoms, 175 k-points, spin-polarised): 1.7 min on 16 vCPUs (Intel Xeon).", "Together these used 40 vCPU-minutes."]}}